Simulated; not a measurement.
{"formula": "Tl2InVCl6", "space_group": "P-1", "property": "refractive index and optical absorption", "method": {"name": "r²SCAN+U+rVV10 by independent particles, moved to HSE06's gap, without excitons, local fields, phonons or spin–orbit coupling", "program": "dft", "known_error": "We have no test on magnets, and in our tests on 54 other crystals with direct gaps over 1.2 eV, it missed the refractive index measured below the gap by 3% on average."}, "notes": ["In a magnet one shift for all transitions is crude, and those within an ion's own shell, which colour many such crystals, are missing. If p, d or f levels of Tl form a band edge, spin–orbit coupling mixes them, which can brighten a weak or forbidden transition, though not one that parity forbids, and can shrink the spread between polarisations.", "HSE06 can hold up moments and open a false gap in a compound that is really a metal, as many with one d electron or a mixed valence are.", "The onsets share the error of HSE06's gap. In our tests on 44 magnetic insulators of 3d metals, HSE06 missed the measured gap, mostly an edge of absorption, by 0.7 eV on average, and was usually too wide.", "The remaining notes are on the crystal's structure and ground state.", "The crystal's structure is within 0.1 Å of space group R-3.", "In our tests on five chlorides and bromides, the gap in r²SCAN with a U was up to 1.5 eV too narrow.", "r²SCAN+U+rVV10 can choose the wrong magnetic order, or give one to a crystal that really has none.", "With a U, an order of the d orbitals can distort a crystal far more than it really does."], "caution": "Some of these results are doubtful; see the notes after them.", "structure": {"cell": {"a": 6.877, "b": 6.949, "c": 6.952, "alpha": 68.17, "beta": 68.23, "gamma": 68.52}, "sites": [["Tl", "2i", 0.2476, 0.2514, 0.2484], ["In", "1a", 0, 0, 0], ["V", "1h", 0.5, 0.5, 0.5], ["Cl", "2i", 0.1869, 0.6806, 0.3665], ["Cl", "2i", 0.3129, 0.6313, 0.8131], ["Cl", "2i", 0.3707, 0.1857, 0.6819]], "relaxed_in": "r²SCAN+U+rVV10 (U = 1 eV on V)", "starting_structure": "a calculated one from the Alexandria database"}, "values": {"refractive_index_at_long_wavelengths": 2.12, "electronic_permittivity": 4.51, "refractive_index_at_589_nm": 2.42, "refractive_index_at_589_nm_by_polarisation": {"at 46° from c": 2.19, "at 11° from a": 2.4, "at 50° from b": 2.7}, "birefringence_at_long_wavelengths": 0.072, "birefringence_at_589_nm": 0.512, "abbe_number": null, "onset_of_direct_absorption_at_1_per_μm_eV": 2.01, "onset_above_band_gap_eV": 0.02, "onset_of_direct_absorption_at_10_per_μm_eV": 2.24, "direct_absorption_at_589_nm_per_μm": 6.4, "efficiency_of_an_ideal_solar_cell_0.5_μm_thick_by_direct_absorption_percent": 17.8}, "ground_state": {"method": "r²SCAN+U+rVV10", "program": "dft", "energy_above_hull_meV_per_atom": 99, "magnetic_order": "antiferromagnetic"}, "notes_on_the_results": {"notes": ["Every transition is moved up by 0.95 eV, which makes the least direct gap 1.99 eV, as in HSE06. That is also its band gap.", "The transition across r²SCAN+U+rVV10's least direct gap is weak: its Kane energy 2|p|²/m is 0.13 eV, as a mean over polarisations. That is summed over the 2 transitions within about 0.03 eV of the lowest. The first transition at that point whose mean Kane energy is 1 eV or more lies 2.54 eV higher.", "Some polarisation reaches 1 per μm at 1.99 eV, but from 2.93 to 3.22 eV none does, and only at 3.31 eV do they all. The first polarisation lies at 12° from a and the last at 25° from c, 80° apart. In between, the strongest absorption falls back to 0.00 per μm, at 3.14 eV.", "Up to 9 eV, the mean ε₂, smoothed by 0.1 eV, has peaks of 1.5 at 2.2 eV, 3.5 at 3.8 eV, 2.5 at 4.6 eV and 6.7 at 7.0 eV.", "Light of 589 nm lies above the direct gap, so the index there is the real part of a complex one, which we haven't tested and which can change fast with the wavelength. The mean index doesn't rise from 656 nm to 486, where it is 2.31 and 2.13, so it has no Abbe number.", "Sunlight (AM1.5G) offers 14.8 mA/cm² above the band gap of 1.99 eV, of which a film 500 nm thick on a mirror, with no reflection at its front, absorbs 11.4. With only the radiative loss of a perfect absorber with that gap, a film's efficiency would be 17.8%.", "A weaker band lies below the main absorption, and the onset at 1 per μm may be either's.", "The remaining notes are on the crystal's structure and ground state.", "The crystal's relaxation began in space group R-3 with 10 atoms in the primitive cell, and didn't keep that symmetry."]}, "run_times": {"this_property": ["HSE06 single point with band energies (20 atoms, 18 k-points, bands at 6 k-points, spin-polarised): 72 s on 32 vCPUs (Intel Xeon).", "r²SCAN+U+rVV10 single point with independent-particle optics (20 atoms, 84 k-points, 203 bands, k·p interpolation between the k-points, spin-polarised): 5.3 min on 16 vCPUs (Intel Xeon).", "r²SCAN+U+rVV10 single point with independent-particle optics (20 atoms, 84 k-points, 1 k-point for the optics, 41 empty bands, spin-polarised): 2.0 min on 16 vCPUs (Intel Xeon).", "Together these used 2.6 vCPU-hours."]}}